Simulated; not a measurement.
{"formula": "C4H12I5N", "space_group": "C2/c", "property": "relaxed structure and formation energy", "method": {"name": "r²SCAN+rVV10", "program": "dft", "known_error": "On molecular and organic crystals with hydrogen in our tests, none with a Hubbard U, it put 14 formation energies 0.1 eV per atom below their measured enthalpies, and made volumes 5% too small, on average. Its competing phases and elements may have used any of our builds. Put on one zero, their energies agreed within 0.13 meV per atom in nine of ten, but about one magnetic run in fifty ended in another state."}, "notes": ["DFT took every step of the relaxation. No distortion of lower symmetry was looked for, except any that an order of spins or orbitals brings, so the crystal may be unstable against one.", "The values with spin–orbit coupling rest on a further run, with no atom moved. All the others leave it out.", "The hull is built from a list of measured and predicted phases of these elements, in the same method. Most of those were relaxed by a learned potential and then loosely by DFT, which in a few left the potential's cell as it was.", "The formation energy leaves out zero-point energy, which matters with so much hydrogen.", "The cohesive energy is relative to free atoms, and not to free molecules.", "An organic compound can lie far above the hull and still keep, since its bonds change only over high barriers.", "The groups are judged by their atoms' distances, and leave out bonds to metals.", "A label such as C1 counts that element's sites, in the structure's order.", "The formation energy is relative to graphite, H₂ molecules, N₂ molecules and solid I₂.", "Another structure of this formula may hold other molecules, as an isomer does, and then isn't a form of the same compound.", "With spin–orbit coupling a gap in r²SCAN+rVV10 is usually too narrow, so it needn't be nearer the real one than the gap without."], "caution": "Some of these results are doubtful; see the notes after them.", "structure": {"cell": {"a": 13.267, "b": 13.343, "c": 8.574, "beta": 106.82}, "sites": [["C", "8f", 0, 0.1106, 0.1082], ["C", "8f", 0.0959, 0.2402, 0.2919], ["H", "8f", 0.07, 0.0636, 0.42], ["H", "8f", -0.0009, 0.1585, 0.0052], ["H", "8f", 0.0942, 0.2858, 0.186], ["H", "8f", 0.071, 0.0648, 0.1419], ["H", "8f", 0.0948, 0.2878, 0.3946], ["H", "8f", 0.1652, 0.1921, 0.3225], ["N", "4e", 0, 0.1754, 0.25], ["I", "4e", 0, 0.6765, 0.25], ["I", "8f", 0.1606, 0.4775, 0.692], ["I", "8f", 0.191, 0.1259, 0.8297]], "relaxed_in": "r²SCAN+rVV10", "before_relaxation": {"source": "a measured one from the Crystallography Open Database", "space_group": "C2/c", "cell": {"a": 13.311, "b": 13.54, "c": 8.873, "beta": 107.8}, "sites": [["C", "8f", 0.032, 0.133, 0.135], ["C", "8f", 0.084, 0.248, 0.333], ["H", "8f", 0.0277, 0.098, 0.4327], ["H", "8f", 0.0589, 0.1774, 0.0718], ["H", "8f", 0.0626, 0.3164, 0.3201], ["H", "8f", 0.0859, 0.0868, 0.1872], ["H", "8f", 0.105, 0.2316, 0.4436], ["H", "8f", 0.1427, 0.2387, 0.293], ["N", "4e", 0, 0.1882, 0.25], ["I", "4e", 0, 0.6766, 0.25], ["I", "8f", 0.1606, 0.4809, 0.6988], ["I", "8f", 0.1941, 0.1255, 0.8199]]}}, "values": {"formation_energy_eV_per_atom": -0.185, "energy_above_hull_meV_per_atom": 72, "cohesive_energy_eV_per_atom": 3.41, "band_gap_eV": 1.46, "gap_is_direct": false, "least_direct_gap_eV": 1.47, "density_g_per_cm3": 3.24, "volume_Å3_per_atom": 16.51, "magnetic_order": "none", "formation_energy_with_spin_orbit_eV_per_atom": -0.183, "band_gap_with_spin_orbit_eV": 1.3, "least_direct_gap_with_spin_orbit_eV": 1.3, "covalent_groups_of_non_metals_per_formula_unit": {"C4H12N": 1, "I2": 2}, "dimensions_of_bonding": 0, "is_polar": false, "nearest_neighbours_Å": {"C–H": 1.09, "C–N": 1.49, "I–I": 2.84}, "neighbours": {"C1 and C2": "3 H at 1.09 Å and 1 N at 1.49 Å", "H1, H2, H3, H4, H5 and H6": "1 C at 1.09 Å", "N": "4 C at 1.49 Å", "I1": "2 I at 3.10 Å (97° apart)", "I2": "2 I at 2.84 and 3.10 Å (174° apart)", "I3": "1 I at 2.84 Å"}, "lowest_mixture_of_other_formulas": [{"formula": "CH4", "space_group": "I-43m", "share_of_atoms": 0.455, "formation_energy_eV_per_atom": -0.258, "structure_is_from": "the Materials Project"}, {"formula": "NH4I3", "space_group": "Pnma", "share_of_atoms": 0.364, "formation_energy_eV_per_atom": -0.387, "structure_is_from": "the Materials Project"}, {"formula": "C", "share_of_atoms": 0.091}, {"formula": "I2", "share_of_atoms": 0.091}], "energy_above_that_mixture_meV_per_atom": 72}, "measured": ["The calculation began from the structure of COD 2200111 (Filgueiras et al., Acta Crystallographica E, 2001, doi:10.1107/S1600536801004536).", "Measured: volume 17.30 Å³/atom (296 K, diffraction)."], "notes_on_the_results": {"notes": ["The crystal's relaxation moved far from the starting structure.", "The strongest bonds, judged by their lengths, form separate C₄H₁₂N and I₅ groups, and the shortest contact between those is H–H at 2.56 Å. That joins two of one kind of part, and not parts of different kinds. Between atoms other than H it is C–C at 3.49 Å.", "Started from a learned potential's guess instead, DFT ends with 42 of the 44 atoms over 0.15 Å from the places that are given, by up to 1.75 Å for H, in a cell that is strained by up to 7%. That is 47 meV higher for all 44 atoms together, though on another k-mesh.", "Another structure of this formula, in space group C2/c too, lies 2 meV per atom above the crystal, which counts as a tie, and its volume is about 3% larger.", "No moments survive from a start with parallel spins.", "The band gap is indirect, from a point near k = (0, 0.82, 0) to the zone-boundary point k = (0, 1, 0). At their nearest, the two edges' k-points lie 0.09 Å⁻¹ apart. The least direct gap lies at the zone-boundary point k = (0, 1, 0). Here k is in the reciprocal axes of the conventional cell.", "In our tests on crystals of molecules, so narrow a gap in r²SCAN+rVV10 was typically 25 to 40% narrower than HSE06's, which may itself be too narrow."]}, "run_times": {"relaxation_and_ground_state": ["The learned potential PET-MAD, first guess at the structure, which DFT may not use (44 atoms): 17 s on 4 vCPUs (Intel Xeon).", "r²SCAN+rVV10 single point, 3 runs (44 atoms, 12 k-points): from 8 s to 18 s (spin-polarised) on 16 vCPUs (Intel Xeon), summing to 38 s.", "r²SCAN+rVV10 relaxation, 6 runs (44 atoms): from 8 s (12 k-points, 2 steps) to 33 s (12 k-points, 16 steps) on 16 vCPUs (Intel Xeon), summing to 2.2 min.", "r²SCAN+rVV10 single point with band energies, 4 runs (44 atoms, 12 k-points): from 7 s (bands at 7 k-points) to 44 s (bands at 59 k-points) on 16 vCPUs, summing to 1.7 min.", "r²SCAN+rVV10+SOC single point with band energies, 2 runs (44 atoms, 12 k-points): 20 s (bands at 12 k-points) and 58 s (with a search for the band edges over many further k-points) on 16 vCPUs.", "Together these used 95 vCPU-minutes."]}}